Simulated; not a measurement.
{"material": "amorphous Sn₅₄Al₂₄Zn₂₂ oxide", "family": "amorphous oxide semiconductors", "design": {"base": "Sn", "second": "Al", "second_percent": 24, "third": "Zn", "third_percent": 22, "fourth": null, "fourth_percent": 0}, "nominal_atomic_percent": {"Al": 9.02, "O": 62.41, "Sn": 20.3, "Zn": 8.27}, "method": "The learned potential PET-MAD-S 1.6 cooled 6 melts of about 99 atoms (starting temperature 3500 to 4000 K) at 77 to 88 K/ps, with its pressure corrected to DFT's, to 45% of their starting temperature, and then to 300 K in a few ps. r²SCAN+rVV10 then relaxed each glass's atoms and volume at 0 K. Springs kept the hot anions from pairing. So fast a quench leaves more disorder than a real glass has, and the composition may really crystallise or unmix. VASP then calculated the cells in r²SCAN+rVV10 at one k-point, without spin. A cell counts as relaxed if no force is over 0.15 eV/Å. A learned potential proposes how the ions follow a strain or a field, and directions in which it slides are pinned. That can leave one cell's modulus a fifth too high. The moduli are Voigt's averages, an upper bound. Neighbours are counted within 1.32 times the cation's usual distance to its three nearest anions, and their means are over the cations. The mean bond length averages each kind of bond's median. The formation energy is from the elements' crystals and molecules, whose runs had their own cutoff and k-meshes, with no correction. The electrons' responses are plain r²SCAN's. ε∞ is from our DFT code, by perturbation theory on a 3×3×3 mesh, with the cells as VASP had relaxed them. The ions' part of κ is VASP's, with Born charges from a finite field at one k-point. The spectrum is VASP's, of independent electrons on a 3×3×3 mesh, with the empty bands raised by HSE06's shift. Tauc's line is fitted where α is 30,000 to 200,000 per cm, and no gap is given where it ends well below the cells' lowest transitions. The index is at 633 nm, from our DFT code's ε∞, with that spectrum's dispersion.", "check_against_measurements": {"summary": "Against measurements on dense films and bulk glasses of oxides and oxynitrides, this method's mean error, and its root-mean-square error in a change, were: density 1% low and 5% (45 cases); Young's modulus 18% low and 21% (29 cases); index 1% high and 3% (34 cases); dielectric constant κ 3% low and 37% (76 cases); Tauc gap 13% low and 23% (31 cases, and 1 with no value). Over amorphous materials of all sorts, they were 1% high and 2% for 50 bond lengths, and 1% high and 13% for 53 coordination numbers. No formation energy or thermal conductivity was compared. Those cases had ε∞ from VASP's finite field at one k-point, so the index and κ with our DFT code's ε∞ haven't been compared with measurements.", "properties": {"density": {"bar": "met", "least_change_taken_as_resolved": "12%"}, "Young's modulus": {"bar": "missed, with an error in a change of 21% (23% among films), against a bar of 11% and 64% for predicting no change", "least_change_taken_as_resolved": "26%"}, "refractive index": {"bar": "missed, with an error in a change of 4.1% among films, against a bar of 3.5% and 19% for predicting no change", "least_change_taken_as_resolved": "7%"}, "dielectric constant κ": {"bar": "missed, with an error in a change of 37% (45% among films), against a bar of 15% and 90% for predicting no change", "least_change_taken_as_resolved": "57%"}, "mean bond length": {"bar": "missed, with an error in a change of 2.7% among films, against a bar of 2% and 22% for predicting no change", "least_change_taken_as_resolved": "4%"}, "mean coordination number": {"bar": "missed, with an error in a change of 13% (15% among films), against a bar of 10% and 69% for predicting no change", "least_change_taken_as_resolved": "17%"}}}, "density_g_per_cm3": {"mean": 5.767, "standard_error": 0.065, "cells": 6}, "youngs_modulus_gpa": {"mean": 129.106, "standard_error": 3.425, "cells": 6}, "refractive_index": {"mean": 2.028, "standard_error": 0.013, "cells": 4}, "static_dielectric_constant": {"mean": 14.54, "standard_error": 0.947, "cells": 4}, "tauc_gap_ev": {"mean": 2.695, "standard_error": 0.009, "cells": 4}, "mean_coordination": {"mean": 5.274, "standard_error": 0.059, "cells": 6}, "mean_bond_length_angstrom": {"mean": 1.999, "standard_error": 0.004, "cells": 6}, "formation_energy_ev_per_atom": {"mean": -2.046, "standard_error": 0.011, "cells": 6}, "reuss_lower_bound_on_youngs_modulus_gpa": 121.096, "neighbours": {"Al": {"O": {"number": 4.796, "median_distance_angstrom": 1.825}}, "O": {"Al": {"number": 0.7, "median_distance_angstrom": 1.825}, "Sn": {"number": 1.859, "median_distance_angstrom": 2.058}, "Zn": {"number": 0.619, "median_distance_angstrom": 2.019}}, "Sn": {"O": {"number": 5.733, "median_distance_angstrom": 2.058}}, "Zn": {"O": {"number": 4.673, "median_distance_angstrom": 2.019}}}, "spectrum": {"note": "Near and below the gap it includes the defect states that so fast a quench leaves.", "photon_energy_ev": [1.7, 2.2, 2.7, 3.2, 3.7, 4.2, 4.7, 5.2, 5.7], "epsilon_2": [0.0, 0.01, 0.028, 0.106, 0.336, 0.643, 0.973, 1.181, 1.416]}, "notes_on_the_results": {"remarks": ["HSE06's highest filled and lowest empty levels at Γ, which may be a defect's, lie 2.16, 2.93, 2.56, 2.75 eV apart in the cells. It puts the six levels on each side of the gap 1.19 eV further apart, on average, than r²SCAN does.", "Tauc's line is fitted to the cells' mean r²SCAN spectrum of independent electrons, raised by that much, where α is 30,000 to 200,000 cm⁻¹. α first reaches 10,000 cm⁻¹ at 3.25 eV and 100,000 cm⁻¹ at 4.65 eV.", "The cells' own indices are 2.062, 2.003, 2.026, 2.020, and those cells' mean density is 5.836 g/cm³."]}, "run_times": ["r²SCAN response to a field in our DFT code, 4 runs (96 to 101 atoms): 24 to 40 s each on one H100."]}